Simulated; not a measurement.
{"formula": "Sr2Pt4GaGe3", "space_group": "P-4m2", "property": "relaxed structure and formation energy", "method": {"name": "r²SCAN", "program": "our DFT code", "known_error": "On alloys and other crystals with few anions or none in our tests, it missed measured formation enthalpies by 0.05 eV per atom and volumes by 1.5% on average. Its competing phases and elements may have used any of our builds. Put on one zero, their energies agreed within 0.13 meV per atom in nine of ten, but about one magnetic run in fifty ended in another state."}, "notes": ["A learned potential took the relaxation's first steps, and DFT finished it. No distortion of lower symmetry was looked for, except any that an order of spins or orbitals brings, so the crystal may be unstable against one.", "The values with spin–orbit coupling rest on a further run, with no atom moved. All the others leave it out. In our tests on six compounds, our DFT code and VASP differed by 0.01 eV per atom on average in the coupling's effect on the formation energy.", "The hull is built from a list of measured and predicted phases of these elements, in the same method. Most of those were relaxed by a learned potential and then loosely by DFT, which in a few left the potential's cell as it was.", "In our tests the cohesive energies of 22 transition metals missed by 0.4 eV per atom on average, and a compound carries its elements' errors in proportion.", "The states at the Fermi level are averaged over about 0.1 eV.", "A label such as Pt1 counts that element's sites, in the structure's order.", "The formation energy is relative to fcc Sr (ferromagnetic in r²SCAN, unlike the real metal; the moments lower that metal by about 8 meV per Sr atom), fcc Pt, α-Ga and diamond Ge.", "Our list of phases has no other structure of this formula, so none was compared."], "structure": {"cell": {"a": 4.402, "c": 10.152}, "sites": [["Sr", "2g", 0, 0.5, 0.2519], ["Pt", "1a", 0, 0, 0], ["Pt", "1b", 0.5, 0.5, 0], ["Pt", "2g", 0, 0.5, 0.6266], ["Ga", "1c", 0.5, 0.5, 0.5], ["Ge", "1d", 0, 0, 0.5], ["Ge", "2g", 0, 0.5, 0.8744]], "relaxed_in": "r²SCAN", "before_relaxation": {"source": "a calculated one from the Alexandria database", "space_group": "P-4m2", "cell": {"a": 4.416, "c": 10.339}, "sites": [["Sr", "2g", 0, 0.5, 0.2516], ["Pt", "1a", 0, 0, 0], ["Pt", "1b", 0.5, 0.5, 0], ["Pt", "2g", 0, 0.5, 0.6273], ["Ga", "1c", 0.5, 0.5, 0.5], ["Ge", "1d", 0, 0, 0.5], ["Ge", "2g", 0, 0.5, 0.8726]]}}, "values": {"formation_energy_eV_per_atom": -0.876, "energy_above_hull_meV_per_atom": 1, "cohesive_energy_eV_per_atom": 4.96, "band_gap_eV": 0.0, "states_at_fermi_level_per_eV_per_atom": 0.5, "unenhanced_sommerfeld_coefficient_mJ_per_K2_per_mol_of_atoms": 1.17, "density_g_per_cm3": 10.5, "volume_Å3_per_atom": 19.67, "magnetic_order": "none", "formation_energy_with_spin_orbit_eV_per_atom": -0.853, "band_gap_with_spin_orbit_eV": 0.0, "states_at_fermi_level_with_spin_orbit_per_eV_per_atom": 0.52, "dimensions_of_bonding": 3, "is_polar": false, "nearest_neighbours_Å": {"Pt–Ge": 2.52, "Pt–Ga": 2.55, "Sr–Ga": 3.34}, "neighbours": {"Sr": "2 Ga at 3.34 Å, 6 Ge (2 at 3.34 and 4 at 3.37 Å) and 8 Pt (4 at 3.35 and 4 at 3.37 Å) [1 more Ge at 3.83 Å]", "Pt1 and Pt2": "4 Ge at 2.54 Å, 4 Pt at 3.11 Å and 4 Sr at 3.37 Å", "Pt3": "3 Ge (1 at 2.52 and 2 at 2.55 Å), 2 Ga at 2.55 Å and 4 Sr at 3.35 Å", "Ga": "4 Pt at 2.55 Å, 4 Ge at 3.11 Å and 4 Sr at 3.34 Å", "Ge1": "4 Pt at 2.55 Å, 4 Ga at 3.11 Å and 4 Sr at 3.34 Å", "Ge2": "5 Pt (1 at 2.52 and 4 at 2.54 Å) and 4 Sr at 3.37 Å [1 more Sr at 3.83 Å]"}, "lowest_mixture_of_other_formulas": [{"formula": "SrPt2Ge2", "space_group": "P2_1/c", "share_of_atoms": 0.5, "formation_energy_eV_per_atom": -0.858, "structure_is_by_analogy": true}, {"formula": "SrPt2GaGe", "space_group": "P4/nmm", "share_of_atoms": 0.5, "formation_energy_eV_per_atom": -0.896, "structure_is_from": "OQMD"}], "energy_above_that_mixture_meV_per_atom": 1}, "notes_on_the_results": {"notes": ["The relaxed crystal is itself among the listed phases, one from Alexandria.", "No lower state came from starting with parallel spins."]}, "run_times": {"relaxation_and_ground_state": ["The learned potential PET-MAD, first guess at the structure, which DFT may not use (10 atoms): 10 s on 4 vCPUs (Intel Xeon).", "Our DFT code, r²SCAN single point, 5 runs (10 atoms): from 17 s (192 k-points, light settings) to 34 s (432 k-points) on 4 vCPUs (AMD EPYC), summing to 2.0 min.", "Our DFT code, r²SCAN relaxation (10 atoms, 196 k-points, 5 steps): 12 s on 16 vCPUs (AMD EPYC).", "Our DFT code, r²SCAN single point with band energies (10 atoms, 256 k-points, bands at 115 k-points): 16 s on 16 vCPUs (AMD EPYC).", "Our DFT code, r²SCAN single point with density of states (10 atoms, 147 k-points, 1,176-point k-mesh for the density of states): 14 s on 16 vCPUs (AMD EPYC).", "Our DFT code, r²SCAN+SOC single point with density of states (10 atoms, 147 k-points, 1,176-point k-mesh for the density of states): 47 s on 16 vCPUs (AMD EPYC).", "Together these used 32 vCPU-minutes."]}}